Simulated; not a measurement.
{"formula": "BaCa(CO3)2", "space_group": "P2_1/m", "property": "spontaneous polarisation and its reversal", "method": {"name": "the symmetry of the structure as r²SCAN relaxed it, within 0.03 Å", "program": "dft", "known_error": "A shallow polar well can be lost in this method, as that of SbSI, a real ferroelectric, was in our tests."}, "notes": ["The remaining notes are on the crystal's structure and ground state.", "The gap in r²SCAN is typically 20 to 30% too narrow, by our tests."], "values": {"spontaneous_polarisation_μC_per_cm2": 0}, "structure": {"cell": {"a": 6.541, "b": 5.249, "c": 8.093, "beta": 106.22}, "sites": [["Ba", "2e", 0.2102, 0.25, 0.3518], ["Ca", "2e", 0.3038, 0.25, 0.8767], ["C", "2e", 0.7478, 0.25, 0.399], ["C", "2e", 0.7531, 0.25, 0.8854], ["O", "2e", 0.6402, 0.25, 0.5086], ["O", "2e", 0.9374, 0.25, 0.8638], ["O", "4f", 0.1923, 0.5382, 0.6538], ["O", "4f", 0.3475, 0.5394, 0.1063]], "relaxed_in": "r²SCAN", "starting_structure": "a calculated one from the Materials Project"}, "ground_state": {"method": "r²SCAN", "program": "dft", "energy_above_hull_meV_per_atom": 0, "magnetic_order": "none"}, "notes_on_the_results": {"notes": ["The polar starting structure relaxes into one that isn't polar, and so has nothing to reverse.", "The remaining notes are on the crystal's structure and ground state.", "The crystal's relaxation began in space group P2_1 with 20 atoms in the primitive cell, and ended within 0.03 Å of the higher symmetry of space group P2_1/m."]}}